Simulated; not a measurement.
{"formula": "CaF2", "space_group": "Fm-3m", "property": "Raman spectrum", "method": {"name": "harmonic modes at Γ, from force constants, Born charges and Raman tensors by perturbation theory in r²SCAN, with Placzek's formula for a powder's areas at 532 nm and 300 K, off resonance", "program": "The DFT code, with our own scripts for the modes, their symmetries and their areas", "known_error": "In our tests on 40 insulators, half of 110 measured Raman lines were met within 1.4%, and nine in ten within 7%; the line of largest area was the one that is measured strongest in 8 of 10 crystals (whose spectra we took from memory), and no efficiency was set against a measured one."}, "notes": ["The remaining notes are on the crystal's structure and ground state.", "The gap of a halide in r²SCAN is typically 25 to 35% too narrow, by our tests."], "caution": "The crystal's structure or ground state is in some doubt; see the notes after the results.", "values": {"lines_allowed_by_symmetry": 1, "strongest_line_cm-1": 328, "strongest_line_percent_of_area": 100, "strongest_line_efficiency_1e-9_per_cm_per_sr": 14, "total_efficiency_1e-9_per_cm_per_sr": 14, "lines": [{"frequency_cm-1": 328, "symmetry": "T2g", "area_percent_of_strongest": 100, "kinetic_energy_and_motion": "F 100%"}], "optical_modes_by_where_symmetry_allows_them": {"Raman": "T2g", "infrared": "T1u"}, "mean_electronic_permittivity": 2.19}, "measured": ["Measured: electronic permittivity 2.045 (fluorite).", "Measured: electronic permittivity 2.05.", "Measured: electronic permittivity 2.06 (fluorite, at optical frequencies)."], "structure": {"cell": {"a": 5.439}, "sites": [["Ca", "4a", 0, 0, 0], ["F", "8c", 0.25, 0.25, 0.25]], "relaxed_in": "r²SCAN", "starting_structure": "a measured one from the Crystallography Open Database"}, "ground_state": {"method": "r²SCAN", "program": "dft", "energy_above_hull_meV_per_atom": 0, "magnetic_order": "none"}, "notes_on_the_results": {"notes": ["A separate calculation of its harmonic spectrum, by frozen waves, found no imaginary mode at its own wavevectors.", "The remaining notes are on the crystal's structure and ground state.", "Only estimates put some other structures of this formula higher, so one may still be lower. They rest partly on a stored DFT result in the DFT code's r²SCAN+rVV10, shifted by a fit to the scale of the DFT code's r²SCAN, and partly on a structure that a learned potential relaxed, and DFT didn't."]}, "run_times": {"this_property": ["r²SCAN DFPT Γ-point phonons, permittivity and Born charges with their ground state (3 atoms, 6×6×6 k-mesh): 9 s on 4 vCPUs (Intel Xeon).", "r²SCAN DFPT Raman tensors and χ⁽²⁾ with their ground state (3 atoms, 4×4×4 k-mesh, 4×4×4 k-mesh for the field's response in a reduced basis): 40 s on 16 vCPUs (AMD EPYC).", "Together these used 11 vCPU-minutes."]}}